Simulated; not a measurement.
{"step": "CH3CH2CH2CH* → CH3CH2CH2C* + H*", "face": "W(110)", "about": "Part of a network of reactions for the thermal atomic layer deposition of W on itself. The slab was cut from the crystal at rev-vdW-DF2's lattice (a = 3.172 Å), and is 6.7 Å thick, with its lowest 50% of atoms held. In rev-vdW-DF2's tests of this slab with Cl, CO and an adatom, a finer k-mesh than the energies' moved an energy of adsorption by up to 0.04 eV (2.1%), a wider cell (where the site was the same) by 0.010 eV (0.5%), and more held layers by 0.02 eV (0.8%), where the percentages are of those energies' mean size.", "method": "Plane-wave PAW DFT in our DFT code. rev-vdW-DF2 made the structures and vibrations, from starts that learned potentials proposed, and r²SCAN+rVV10, optB88-vdW and RPBE are single points on those structures. optB88-vdW is close kin to rev-vdW-DF2, so their agreement shows little, and RPBE has no dispersion, so it binds large fragments too weakly. A star marks what is adsorbed. Each fragment is alone in its cell on a clean face, where a film that grows is crowded and rough. Energies are electronic, with no zero-point energy unless they say so. The slab is W64, with its lowest 32 atoms held, in a cell of 1.14 nm² by 25 Å, with a dipole correction. Its k-mesh is 3×3 for structures and 3×3 for energies, which are extrapolated from a Gaussian smearing of 0.2 eV. Each energy had a search for lower electronic states. rev-vdW-DF2's also tested for a magnet, and the other methods have spin only where it found one. Wavenumbers are with the slab held still, so by the reduced mass the stretch of a bond to one of its atoms is too low, by up to about half where that atom is much the lighter. Reactants and products are each at their lowest found, and apart, from runs that aren't among those timed here. Atoms count as bonded within 1.22 times the sum of their covalent radii plus 0.1 Å, and hollows of different stacking aren't told apart.", "search": "The learned potential PET-MAD began 18 scans and 40 guesses with the bonds half made, and refined the lowest, which it also tried at 24 other places. Another learned potential climbed from 32 copies of the lowest tops. DFT tried 4 of the lowest paths, and a lower one may exist. Moves between sites and conformers are taken to be faster than the step. One calculator jumped between all these structures, which is the likely cause of any warning on its trajectory's energy.", "known_errors": ["Against 15 barriers of small molecules on Ru, Rh, Ir and NiAl, derived from measurements (three are those of functionals that match molecular beams, one of them RPBE), the mean absolute error was 0.41 eV (46% of the mean size) in rev-vdW-DF2, 0.50 (55%) in r²SCAN+rVV10, 0.35 (39%) in optB88-vdW and 0.16 (18%) in RPBE. On average rev-vdW-DF2 put the 7 from the gas 0.56 eV (77%) too low, the 5 splittings on the surface 0.29 eV (31%) too low and the 3 recombinations 0.28 eV (22%) too high. In rev-vdW-DF2, 29 differences between them of over 0.2 eV (0.87 on average) were 58% off, and 86% had the right sign. So rev-vdW-DF2 missed our pass mark (0.2 eV and 25%, with differences under 50% off and 85% right in sign). RPBE met it. Trends between faces are barely tested. No measured case had a halogen, a precursor or a large ligand, or was on Mo or a silicide.", "A random 162 steps were searched again on PET-MAD alone, about three times as hard and from another seed. In rev-vdW-DF2 its top was over 0.1 eV lower (about 14% of a typical barrier) in 24, and that much higher in 11. Only 10 of the lower ones were converged saddles that lead to the products, and those were at most 0.5 eV lower.", "As a test of the program alone, VASP made r²SCAN+rVV10 single points on the same structures for 1099 steps of smaller fragments without spin. Its barriers differed from our DFT code's by a mean 0.004 eV (0.6% of their mean size), and by at most 0.03."], "outcome": "The top is a saddle that was converged on DFT's forces, with a negative curvature along its mode. DFT relaxations from its two sides gave the structures before and after it. Those could stop at 0.05 eV/Å, so either may be a shelf and no true minimum.", "top_above_the_reactants_eV": {"rev-vdW-DF2": 0.25, "r²SCAN+rVV10": 0.22, "optB88-vdW": 0.23, "RPBE": 0.1, "range": "0.15 eV, 75% of their mean size (0.03 eV without RPBE)"}, "reaction_energy_eV": {"rev-vdW-DF2": -0.83, "r²SCAN+rVV10": -0.97, "optB88-vdW": -0.86, "RPBE": -0.94, "range": "0.14 eV, 16% of their mean size (0.14 eV without RPBE)", "signs": "agree"}, "rates": {"about": "By transition-state theory, at kT/h over the highest in free energy of the top and the two sides, with no tunnelling, diffusion or count of equivalent paths. Where two fragments meet, a constant is per site, and is to be multiplied by both coverages. The adsorbate's atoms vibrate harmonically on a rigid slab, with imaginary modes and those under 50 cm⁻¹ raised to that, which understates the entropy of what is loosely bound.", "°C": [200, 300, 400], "forward": {"rev-vdW-DF2_zero_point_change_to_the_top_eV": -0.06, "rev-vdW-DF2_prefactor_over_the_top_at_300_°C_per_s": "3.2e+13", "log10_rate_constant_per_s": {"rev-vdW-DF2": [11.4, 11.8, 12.2], "r²SCAN+rVV10": [11.7, 12.1, 12.4], "optB88-vdW": [11.6, 12.0, 12.3], "RPBE": [13.0, 13.1, 13.1], "range": [1.6, 1.3, 0.9], "range_without_RPBE": [0.3, 0.3, 0.2]}}, "backward": {"rev-vdW-DF2_zero_point_change_to_the_top_eV": -0.02, "rev-vdW-DF2_prefactor_over_the_top_at_300_°C_per_s": "1.7e+13", "log10_rate_constant_per_s": {"rev-vdW-DF2": [1.8, 3.9, 5.3], "r²SCAN+rVV10": [0.6, 2.9, 4.5], "optB88-vdW": [1.7, 3.7, 5.2], "RPBE": [2.2, 4.1, 5.5], "range": [1.6, 1.2, 1.0], "range_without_RPBE": [1.2, 1.0, 0.8]}}}, "in_rev-vdW-DF2": {"apart": {"CH3CH2CH2CH*": "C to 3 W; H to 1 W (×2); C to 1 W", "CH3CH2CH2C*": "C to 4 W", "H*": "H to 3 W"}, "along_the_path": {"before": {"eV_against_the_top_on_the_structures_mesh": -0.05, "parting_C1–H2_Å": 1.2, "bonded": "C to 3 W; H to 1 W"}, "top": {"eV_against_the_top_on_the_structures_mesh": 0.0, "parting_C1–H2_Å": 1.43, "bonded": "C to 4 W; H to 2 W"}, "after": {"eV_against_the_top_on_the_structures_mesh": -1.0, "parting_C1–H2_Å": 3.3, "bonded": "C to 4 W; H to 3 W"}}, "at_the_top": {"bonds_to_the_slab_Å": {"C1–W(s)": [2.12, 2.15, 2.56, 2.65], "H2–W(s)": [1.89, 2.1]}, "own_bonds_Å": {"C1–C3": 1.53, "C3–C6": 1.54, "C6–C9": 1.52}, "bader_charge_e": -0.94, "bader_charges_e": {"C1": -0.86, "C3": 0.06, "C6": 0.05, "C9": 0.02}, "work_function_eV": {"clean": 5.02, "with_it": 4.54}, "d_band_centre_of_the_bonded_atoms_when_clean_eV": 0.0, "largest_move_of_a_slab_atom_Å": 0.06, "wavenumbers_cm-1": "684i 40 67 106 136 146 227 341 386 420 524 743 800 833 871 975 1045 1061 1061 1191 1238 1278 1315 1359 1408 1413 1435 1440 1502 2809 2899 2902 2933 2950 2973 3006", "structure_Å": "C1 0.00 0.00 1.40; H2 0.29 -1.40 1.45; C3 0.04 0.34 2.89; H4 0.62 1.28 3.02; H5 0.59 -0.44 3.44; C6 -1.36 0.53 3.50; H7 -1.26 1.09 4.44; H8 -1.96 1.18 2.82; C9 -2.10 -0.78 3.75; H10 -3.10 -0.60 4.16; H11 -2.22 -1.36 2.81; H12 -1.54 -1.42 4.46; W(s) -1.79 1.24 0.06; W(s) -0.94 -1.36 0.02; W(s) 0.97 1.29 0.02; W(s) 1.86 -1.32 0.06"}}, "run_times": ["a search for a fragment's poses with the learned potential PET-MAD (76 atoms): 369 s on 16 vCPUs (AMD EPYC).", "a search for a step's saddles with the learned potential PET-MAD (76 atoms): 660 s on 16 vCPUs (AMD EPYC).", "rev-vdW-DF2 search for a saddle and its ends in our DFT code, with the learned potential PET-MAD choosing the steps, 2 runs (76 atoms): 748 to 2,532 s each on 16 vCPUs (AMD EPYC).", "rev-vdW-DF2 relaxation of a slab in our DFT code (64 atoms): 78 s on 16 vCPUs (Intel Xeon).", "rev-vdW-DF2 single point on a slab in our DFT code, with a search for lower electronic states, 3 runs (64 to 76 atoms): 122 to 429 s each on 16 vCPUs (AMD EPYC, Intel Xeon).", "r²SCAN+rVV10 single point on a slab in our DFT code, with a search for lower electronic states, 2 runs (64 to 76 atoms): 151 to 255 s each on 16 vCPUs (AMD EPYC, Intel Xeon).", "optB88-vdW single point on a slab in our DFT code, with a search for lower electronic states, 2 runs (64 to 76 atoms): 45 to 53 s each on 16 vCPUs (AMD EPYC).", "RPBE single point on a slab in our DFT code, with a search for lower electronic states, 2 runs (64 to 76 atoms): 29 to 70 s each on 16 vCPUs (AMD EPYC, Intel Xeon).", "searches for saddles and their ends with a learned potential, and not DFT (76 atoms): 11 s on one shared H100.", "rev-vdW-DF2 force constants of an adsorbate by finite differences in our DFT code, 2 runs (76 atoms): 1,030 to 4,511 s each on 16 vCPUs (AMD EPYC, Intel Xeon)."]}